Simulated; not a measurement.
{"formula": "Co2Pd2Pt", "space_group": "Immm", "property": "magnetocrystalline anisotropy and orbital moments", "method": {"name": "r²SCAN with spin–orbit coupling, in the projected form, by second variation, summed by tetrahedra", "program": "dft", "known_error": "On 20 ferromagnetic metals in our tests, given their measured structures and orders, it had the measured easy direction for 16 and the anisotropy constant within a factor of two for 10, but another order can reverse its sign. r²SCAN has no unique form for spins that can tilt. On 60 random magnets with small cells, in the DFT code but with smearing, older PAW data and coarser k-meshes, the spin–orbit part in its multicollinear form, which we trust less, differed from the projected form's by a median of 21%, and had the other sign for 6. In the projected form, second variation came within 10% of self-consistent runs for 56 of the 58 of those that had both."}, "notes": ["The anisotropy field is 2K/M, the magnetic hardness is √(K/μ₀M²), and the bound on the energy product is for a coercivity as large as that field.", "With so heavy an element, second variation can be a third off a self-consistent result.", "The anisotropy is for 0 K, and includes the dipolar energy. We haven't tested the orbital moments against measurements.", "The remaining notes are on the crystal's structure and ground state.", "r²SCAN puts the magnetic metals Cr, Fe and Co too low in energy beside many of their compounds, so one that has been made can seem unstable, most of all where that element is among its competing phases.", "r²SCAN can give a metal moments that are too large, or that the real one lacks, and can choose the wrong order."], "values": {"anisotropy_constant_MJ_per_m3": 7.62, "anisotropy_energy_meV_per_magnetic_atom": 1.6, "easy_axis": "b", "hard_axis": "a", "direction_is_clear_of_the_k_point_error": true, "anisotropy_field_T": 22, "magnetic_hardness_parameter": 3.54, "bound_on_the_energy_product_kJ_per_m3": 152, "spin_magnetisation_T": 0.88, "orbital_moments_μB": {"spins along b": {"Co": 0.101, "Pd": 0.026, "Pt": 0.092}, "spins along c": {"Co": 0.092, "Pd": 0.026, "Pt": 0.081}}}, "structure": {"cell": {"a": 2.691, "b": 3.756, "c": 13.517}, "sites": [["Co", "4i", 0, 0, 0.4035], ["Pd", "4i", 0, 0, 0.1965], ["Pt", "2a", 0, 0, 0]], "relaxed_in": "r²SCAN", "starting_structure": "a calculated one from the Alexandria database"}, "ground_state": {"method": "r²SCAN", "program": "dft", "energy_above_hull_meV_per_atom": 38, "magnetic_order": "ferromagnetic"}, "notes_on_the_results": {"notes": ["Spin–orbit coupling is added to the collinear state by second variation. In r²SCAN the spin moments within atomic spheres are Co 2.22, Pd 0.31, Pt 0.38 μB. The magnetic atoms are taken to be those of Co.", "The easiest direction is b. Spins along c cost 1.63 meV per magnetic atom more, and along a, the hardest, 1.96. The barrier between the first two is K = 7.62 MJ/m³, to within about 0.32 from the k-points and how they are summed.", "In meV per magnetic atom, the energy along c less that along b is made of +1.49 from spin–orbit coupling in second variation with smearing, +0.14 from removing the smearing and −0.01 from the dipolar fields between the atoms (without a sample's shape). Half the change in each element's spin–orbit energy is Co −0.06, Pd +0.40, Pt +0.94. That splits what two elements cause together equally between them, and would add up to the first part if second order were exact.", "Orbital moments are means over a site's atoms, projected on orthogonalised (Löwdin) atomic orbitals, in second variation, and positive where parallel to the atom's spin.", "The dipolar part is summed over the spin density of the run without spin–orbit coupling. It leaves out each atom's field on itself, taking an atom to be all the points that lie nearest to it.", "In its projected form, r²SCAN sees the spin density only along the direction that is being tested, so a tilt of the spins away from that direction has no exchange field.", "The finest k-mesh has 5,400 points. The directions' energies are summed on it by tetrahedra, which have no smearing but converge more slowly with the k-mesh. The density, the spin and orbital moments and the elements' shares have a Gaussian smearing of 0.1 eV. The PAW data and the cutoff, of 627 eV, are the defaults of the DFT code."]}, "run_times": {"this_property": ["r²SCAN single point (5 atoms, 675 k-points, spin-polarised): 31 s on 4 vCPUs (Intel Xeon).", "NumPy and SciPy, dipolar sum over the spin density: 2 s on 4 vCPUs (Intel Xeon).", "r²SCAN single point with force-theorem magnetic anisotropy, continued from the converged state (5 atoms, 675 k-points, 5,400-point k-mesh for the non-self-consistent bands, spin-polarised): 4.2 min on 4 vCPUs (Intel Xeon).", "Together these used 19 vCPU-minutes."]}}